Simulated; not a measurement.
{"formula": "ZnHf4N2S", "space_group": "P-6m2", "property": "relaxed structure and formation energy", "method": {"name": "r²SCAN", "program": "dft", "known_error": "On compounds other than oxides and halides in our tests, it missed measured formation enthalpies by 0.06 eV per atom and volumes by 1.6% on average. Its competing phases and elements may have used any of our builds. Put on one zero, their energies agreed within 0.13 meV per atom in nine of ten, but about one magnetic run in fifty ended in another state."}, "notes": ["A learned potential took the relaxation's first steps, and DFT finished it. No distortion of lower symmetry was looked for, except any that an order of spins or orbitals brings, so the crystal may be unstable against one.", "The values with spin–orbit coupling rest on a further run, with no atom moved. All the others leave it out.", "The hull is built from a list of measured and predicted phases of these elements, in the same method. Most of those were relaxed by a learned potential and then loosely by DFT, which in a few left the potential's cell as it was.", "In our tests the cohesive energies of 22 transition metals missed by 0.4 eV per atom on average, and a compound carries its elements' errors in proportion.", "The states at the Fermi level are averaged over about 0.1 eV.", "A label such as Hf1 counts that element's sites, in the structure's order.", "Our list of phases has no other structure of this formula, so none was compared."], "values": {"formation_energy_eV_per_atom": -1.356, "energy_above_hull_meV_per_atom": 113, "cohesive_energy_eV_per_atom": 6.29, "band_gap_eV": 0.0, "states_at_fermi_level_per_eV_per_atom": 0.29, "unenhanced_sommerfeld_coefficient_mJ_per_K2_per_mol_of_atoms": 0.69, "density_g_per_cm3": 11.72, "volume_Å3_per_atom": 14.87, "magnetic_order": "none", "formation_energy_with_spin_orbit_eV_per_atom": -1.354, "band_gap_with_spin_orbit_eV": 0.0, "states_at_fermi_level_with_spin_orbit_per_eV_per_atom": 0.28, "dimensions_of_bonding": 3, "is_polar": false, "nearest_neighbours_Å": {"Hf–N": 2.23, "Hf–S": 2.61, "Zn–Hf": 2.88}, "neighbours": {"Zn": "6 Hf at 2.88 Å and 6 Zn at 3.27 Å [anticuboctahedron]", "Hf1": "3 N at 2.28 Å, 3 S at 2.61 Å and 10 Hf (3 at 3.09, 6 at 3.27 and 1 at 3.59 Å) [HfN₃S₃ octahedron, angles 78 to 95°]", "Hf2": "3 N at 2.23 Å, 3 Zn at 2.88 Å and 9 Hf (3 at 3.09 and 6 at 3.27 Å)", "N": "6 Hf (3 at 2.23 and 3 at 2.28 Å)", "S": "6 Hf at 2.61 Å"}, "lowest_mixture_of_other_formulas": [{"formula": "Hf3Zn3N", "space_group": "Fd-3m", "share_of_atoms": 0.292, "formation_energy_eV_per_atom": -0.796, "structure_is_from": "the Materials Project"}, {"formula": "HfN", "space_group": "P6_3/mmc", "share_of_atoms": 0.25, "formation_energy_eV_per_atom": -1.918, "structure_is_from": "OQMD"}, {"formula": "HfS", "space_group": "P-6m2", "share_of_atoms": 0.25, "formation_energy_eV_per_atom": -1.689, "structure_is_from": "the Materials Project"}, {"formula": "Hf3N2", "space_group": "R-3m", "share_of_atoms": 0.208, "formation_energy_eV_per_atom": -1.608, "structure_is_from": "the Materials Project"}], "energy_above_that_mixture_meV_per_atom": 113}, "structure": {"cell": {"a": 3.269, "c": 12.855}, "sites": [["Zn", "1a", 0, 0, 0], ["Hf", "2g", 0, 0, 0.3602], ["Hf", "2h", "1/3", "2/3", 0.1697], ["N", "2i", "2/3", "1/3", 0.2614], ["S", "1d", "1/3", "2/3", 0.5]], "relaxed_in": "r²SCAN", "before_relaxation": {"source": "a calculated one from the Open Quantum Materials Database", "space_group": "P-6m2", "cell": {"a": 3.27, "c": 12.896}, "sites": [["Zn", "1a", 0, 0, 0], ["Hf", "2g", 0, 0, 0.3602], ["Hf", "2h", "1/3", "2/3", 0.1702], ["N", "2i", "2/3", "1/3", 0.261], ["S", "1d", "1/3", "2/3", 0.5]]}}, "notes_on_the_results": {"notes": ["Through its 3 N and 3 S, Hf1 shares a face with 1 Hf, edges with 9 Hf, and corners with 9 Hf (Hf–N/S–Hf 138 to 178°). Through its 3 N, Hf2 shares edges with 3 Hf, and corners with 9 Hf (Hf–N–Hf 95 to 178°). That count leaves out Zn.", "The formation energy is relative to hcp Zn, hcp Hf, N₂ molecules and orthorhombic S₈.", "The HfN in the mixture lies 39 meV per atom below a measured form, which is in space group Fm-3m (COD 1539063).", "No lower state came from starting with parallel spins.", "It has no gap, as the valence and conduction bands overlap, by at least 0.65 eV.", "With spin–orbit coupling it has no gap, as the valence and conduction bands overlap by at least 0.59 eV. Without it there is none, as they overlap by at least 0.65 eV. The two overlaps come from different k-points, so a change in them needn't all be the coupling's."]}, "run_times": {"relaxation_and_ground_state": ["The learned potential PET-MAD, first guess at the structure, which DFT may not use (8 atoms): 12 s on 4 vCPUs (Intel Xeon).", "r²SCAN single point, 5 runs (8 atoms): from 18 s (363 k-points, light settings) to 38 s (900 k-points) on 4 vCPUs (Intel Xeon), summing to 2.3 min.", "r²SCAN relaxation (8 atoms, 363 k-points, 6 steps): 36 s on 4 vCPUs (Intel Xeon).", "r²SCAN relaxation (8 atoms, 900 k-points, 4 steps): 17 s on 16 vCPUs (Intel Xeon).", "r²SCAN single point with band energies, 3 runs (8 atoms, 432 k-points): from 26 s (bands at 38 k-points) to 48 s (bands at 150 k-points) on 4 vCPUs (Intel Xeon), summing to 1.7 min.", "r²SCAN single point with band energies (8 atoms, 432 k-points, bands at 501 k-points): 62 s on 16 vCPUs (Intel Xeon).", "r²SCAN single point with density of states (8 atoms, 243 k-points, 1,944-point k-mesh for the density of states): 33 s on 4 vCPUs (Intel Xeon).", "r²SCAN+SOC single point with density of states (8 atoms, 243 k-points, 1,944-point k-mesh for the density of states): 37 s on 16 vCPUs (Intel Xeon).", "r²SCAN+SOC single point with band energies (8 atoms, 243 k-points, bands at 10 k-points): 36 s on 4 vCPUs (Intel Xeon).", "Together these used 54 vCPU-minutes."]}}